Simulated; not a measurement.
{"formula": "La4SBr5", "space_group": "C2/m", "property": "plasma frequency and Fermi velocity", "method": {"name": "r²SCAN+rVV10", "program": "The DFT code and BoltzTraP2 26.3.1", "known_error": "In our tests on 28 metals, its plasma frequencies missed the measured ones by 13% in the median and were mostly too high, most of all in the magnets Fe and FeSn, at 1.7 and 2.6 times the measured."}, "notes": ["BoltzTraP2 interpolated the bands from 1411 irreducible k-points. The sums over the Fermi surface are at 300 K, without spin–orbit coupling. The plasma frequency is Drude's, unscreened. All electrons are taken to have one mean free path λ, which isn't calculated. Correlations that make electrons heavier are left out."], "values": {"plasma_frequency_eV": 1.7, "rms_fermi_velocity_1e5_m_per_s": 3.69, "resistivity_times_mean_free_path_1e-16_ohm_m2": 79.0, "lowest_plasma_frequency_eV": 0.42, "highest_plasma_frequency_eV": 2.78, "resistivity_times_mean_free_path_along_best_axis_1e-16_ohm_m2": 35.0, "resistivity_times_mean_free_path_along_worst_axis_1e-16_ohm_m2": 724}, "structure": {"cell": {"a": 18.558, "b": 4.082, "c": 8.613, "beta": 105.67}, "sites": [["La", "4i", 0.1539, 0, 0.0827], ["La", "4i", 0.5007, 0, 0.2246], ["S", "2a", 0, 0, 0], ["Br", "2c", 0, 0, 0.5], ["Br", "4i", 0.3296, 0, 0.1814], ["Br", "4i", 0.33, 0, 0.6469]], "relaxed_in": "r²SCAN+rVV10", "starting_structure": "a calculated one from the Alexandria database"}, "ground_state": {"method": "r²SCAN+rVV10", "program": "dft", "energy_above_hull_meV_per_atom": 11, "magnetic_order": "none"}, "notes_on_the_results": {"notes": ["The plasma frequency is 2.78 eV along b, 0.85 at 4° from a and 0.42 at 4° from the normal to the ab plane, with a root mean square of 1.70. On their own k-mesh, these sums have 0.25 states per eV and atom at the Fermi level.", "The resistivity times λ is 35.0 × 10⁻¹⁶ Ω m² along b, 124 at 2° from a and 724 at 2° from the normal to the ab plane, with a harmonic mean of 79.0."]}, "run_times": {"this_property": ["r²SCAN+rVV10 single point with band energies, 7 runs (10 atoms, 160 k-points): from 13 s (bands at 85 k-points) to 87 s (bands at 557 k-points) on 16 vCPUs (Intel Xeon), summing to 5.1 min.", "BoltzTraP2, band interpolation and Boltzmann transport, 4 runs (10 atoms, 4 bands): from 2 s (85 irreducible k-points) to 9 s (1,411 irreducible k-points) on 4 vCPUs (Intel Xeon), summing to 16 s.", "Together these used 83 vCPU-minutes."]}}